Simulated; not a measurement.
{"formula": "Na2CaMnAl2(PO4)2(OH)2F4", "space_group": "P-1", "property": "electric field gradients and quadrupole couplings", "method": {"name": "r²SCAN+U (U = 1.7 eV on Mn)", "program": "dft", "known_error": "In our tests on 74 crystals, none a known magnet or with a U, 83 quadrupole couplings lay typically 10% from the measured ones, but small ones can be far off, and in four salts with nearly degenerate d orbitals Fe's Mössbauer splittings were mostly 1.6 to 3 times too large."}, "notes": ["The gradients are for atoms at rest. Vzz is the tensor's principal value of largest size. A coupling is the size of eQVzz/h, for the isotope's tabulated quadrupole moment Q (Stone, IAEA, INDC(NDS)-0833, 2021). A site's number counts its element's sites in the structure's order.", "The gradients are those of the magnetic state, whose order, uneven filling of the orbitals or slight distortion can give a site a gradient or an asymmetry that the structure's symmetry forbids. Where it makes a site's atoms differ, the largest is given. An NQR line leaves out the hyperfine field of that order, which would split it.", "Our tests had no ²H. Where water or a CH₃, NH₃ or NH₄ group turns, a measured coupling is an average, and can be far smaller.", "The remaining notes are on the crystal's structure and ground state.", "In our tests on oxides of divalent Mn or Ni, the gap in r²SCAN with a U was mostly too narrow, by up to 1.8 eV.", "r²SCAN+U can choose the wrong magnetic order, or give one to a crystal that really has none."], "caution": "Some of these results are doubtful; see the notes after them.", "structure": {"cell": {"a": 5.438, "b": 6.825, "c": 7.137, "alpha": 89.68, "beta": 89.41, "gamma": 70.83}, "sites": [["Na", "2i", 0.0309, 0.4553, 0.7392], ["Ca", "1a", 0, 0, 0], ["Mn", "1b", 0, 0, 0.5], ["Al", "1e", 0.5, 0.5, 0], ["Al", "1h", 0.5, 0.5, 0.5], ["H", "2i", 0.4583, 0.7356, 0.2499], ["P", "2i", 0.4632, 0.1318, 0.2592], ["O", "2i", 0.2519, 0.0145, 0.7282], ["O", "2i", 0.2696, 0.0094, 0.2602], ["O", "2i", 0.3927, 0.2826, 0.4249], ["O", "2i", 0.4328, 0.2566, 0.0753], ["O", "2i", 0.4804, 0.416, 0.7511], ["F", "2i", 0.1477, 0.646, 0.9988], ["F", "2i", 0.1545, 0.6649, 0.5107]], "relaxed_in": "r²SCAN+U (U = 1.7 eV on Mn)", "starting_structure": "a calculated one from the Materials Project"}, "values": {"sites": {"Na": {"Vzz_1e21_V_per_m2": 1.03, "asymmetry": 0.15, "isotope": "23Na", "quadrupole_coupling_size_MHz": 2.59, "highest_NQR_line_MHz": 1.3}, "Ca": {"Vzz_1e21_V_per_m2": 2.11, "asymmetry": 0.89, "isotope": "43Ca", "quadrupole_coupling_size_MHz": 2.08, "highest_NQR_line_MHz": 0.409}, "Mn": {"Vzz_1e21_V_per_m2": -3.29, "asymmetry": 0.38, "isotope": "55Mn", "quadrupole_coupling_size_MHz": 26.2, "highest_NQR_line_MHz": 7.66}, "Al1": {"Vzz_1e21_V_per_m2": -1.24, "asymmetry": 0.97, "isotope": "27Al", "quadrupole_coupling_size_MHz": 4.39, "highest_NQR_line_MHz": 1.17}, "Al2": {"Vzz_1e21_V_per_m2": 1.69, "asymmetry": 0.22, "Vzz_axis": "towards a neighbouring F", "isotope": "27Al", "quadrupole_coupling_size_MHz": 5.99, "highest_NQR_line_MHz": 1.78}, "H": {"Vzz_1e21_V_per_m2": 3.51, "asymmetry": 0.08, "isotope": "2H", "quadrupole_coupling_size_MHz": 0.243, "highest_NQR_line_MHz": 0.187}, "P": {"Vzz_1e21_V_per_m2": 0.83, "asymmetry": 0.32}, "O1": {"Vzz_1e21_V_per_m2": 8.79, "asymmetry": 0.29, "isotope": "17O", "quadrupole_coupling_size_MHz": 5.44, "highest_NQR_line_MHz": 1.61}, "O2": {"Vzz_1e21_V_per_m2": 8.76, "asymmetry": 0.12, "isotope": "17O", "quadrupole_coupling_size_MHz": 5.42, "highest_NQR_line_MHz": 1.62}, "O3": {"Vzz_1e21_V_per_m2": 9.48, "asymmetry": 0.15, "isotope": "17O", "quadrupole_coupling_size_MHz": 5.87, "highest_NQR_line_MHz": 1.75}, "O4": {"Vzz_1e21_V_per_m2": 9.37, "asymmetry": 0.13, "isotope": "17O", "quadrupole_coupling_size_MHz": 5.8, "highest_NQR_line_MHz": 1.73}, "O5": {"Vzz_1e21_V_per_m2": 10.2, "asymmetry": 0.84, "isotope": "17O", "quadrupole_coupling_size_MHz": 6.33, "highest_NQR_line_MHz": 1.72}, "F1": {"Vzz_1e21_V_per_m2": 5.22, "asymmetry": 0.02}, "F2": {"Vzz_1e21_V_per_m2": 5.81, "asymmetry": 0.33}}}, "ground_state": {"method": "r²SCAN+U", "program": "dft", "energy_above_hull_meV_per_atom": 0, "magnetic_order": "antiferromagnetic"}, "notes_on_the_results": {"notes": ["By Löwdin's projections, Al1's p orbital along the axis of Vzz holds 0.42 electrons, and the two across it 0.40 each on average; Al2's p orbital along the axis of Vzz holds 0.38 electrons, and the two across it 0.43 each on average. These counts move charge from anions to cations, so they compare only between sites with like neighbours, and to about 0.03 electron. In our tests an imbalance of under 0.2 electron followed the gradient poorly.", "Where the asymmetry is near 1, Vzz's sign and axis say little."]}, "run_times": {"this_property": ["r²SCAN+U single point with electric field gradients (48 atoms, 90 k-points, spin-polarised): 68 s on 16 vCPUs (Intel Xeon).", "r²SCAN+U single point (48 atoms, 90 k-points, spin-polarised): 45 s on 16 vCPUs (AMD EPYC).", "Together these used 30 vCPU-minutes."]}}